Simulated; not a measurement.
{"formula": "Li6Zr6HCl18", "space_group": "P1", "property": "surface energy and band edges", "of": {"face": "(-2 3 1)", "terminations": ["5 Cl (out of Li5Zr4HCl17), with Li (out of LiCl) at 0.23 Å, Zr at 0.34 Å, Li5Zr4HCl13 (out of Li5Zr4HCl17) at 2.55 Å and LiCl at 2.81 Å beneath it as cut", "4 Cl (out of Li5Zr4HCl17), with Zr at 0.28 Å, Cl (out of LiCl) at 2.33 Å, Li5Zr4HCl12 (out of Li5Zr4HCl17) at 2.58 Å and Zr at 2.87 Å beneath it as cut"]}, "method": {"name": "r²SCAN on a slab", "program": "dft"}, "notes": ["The cut isn't flat, but goes round some atoms.", "The cut breaks 9.8 Li–Cl (2.50 to 2.85 Å) and 2.0 Zr–Cl (2.69 to 2.72 Å) bonds per nm², for the two new faces together.", "The slab's two sides differ, so its energy and stress are their means, and any pair of numbers is in the order of the terminations.", "The slab is bare and stoichiometric. A learned potential (PET-OMat) chose its cut and starting positions, from which r²SCAN relaxed it, with its middle held.", "The remaining notes are on the crystal's structure and ground state.", "r²SCAN can choose the wrong magnetic order, or give one to a crystal that really has none."], "caution": "Some of these results are doubtful; see the notes after them.", "structure": {"cell": {"a": 8.899, "b": 9.686, "c": 9.702, "alpha": 110.86, "beta": 107.85, "gamma": 107.77}, "sites": [["Li", "1a", 0, 0, 0], ["Li", "1a", 0.0671, 0.5179, 0.693], ["Li", "1a", 0.2531, 0.372, 0.4439], ["Li", "1a", 0.3321, 0.8987, 0.1466], ["Li", "1a", 0.4472, 0.822, 0.5247], ["Li", "1a", 0.8816, 0.0698, 0.626], ["Zr", "1a", 0.4097, 0.3533, 0.8415], ["Zr", "1a", 0.504, 0.3111, 0.1606], ["Zr", "1a", 0.641, 0.6765, 0.2137], ["Zr", "1a", 0.688, 0.2208, 0.9347], ["Zr", "1a", 0.8284, 0.5843, 0.9829], ["Zr", "1a", 0.9142, 0.5366, 0.2982], ["H", "1a", 0.6702, 0.4378, 0.0778], ["Cl", "1a", 0.0349, 0.7494, 0.8838], ["Cl", "1a", 0.1045, 0.2546, 0.5785], ["Cl", "1a", 0.136, 0.7068, 0.2302], ["Cl", "1a", 0.1928, 0.1841, 0.9122], ["Cl", "1a", 0.2226, 0.635, 0.5644], ["Cl", "1a", 0.2945, 0.1443, 0.2615], ["Cl", "1a", 0.3541, 0.6056, 0.9695], ["Cl", "1a", 0.4063, 0.0852, 0.6575], ["Cl", "1a", 0.4552, 0.5494, 0.3347], ["Cl", "1a", 0.5064, 0.0332, 0.0178], ["Cl", "1a", 0.5617, 0.5028, 0.7143], ["Cl", "1a", 0.5986, 0.9395, 0.3773], ["Cl", "1a", 0.7314, 0.9541, 0.7703], ["Cl", "1a", 0.7666, 0.3929, 0.4319], ["Cl", "1a", 0.8192, 0.8592, 0.1245], ["Cl", "1a", 0.8765, 0.3454, 0.8122], ["Cl", "1a", 0.9206, 0.8065, 0.4879], ["Cl", "1a", 0.9765, 0.2883, 0.1739]], "relaxed_in": "r²SCAN", "starting_structure": "a calculated one from the Materials Project", "slab": {"atoms": 186, "thickness_A": 15.5, "surface_cell": {"a": 15.06, "b": 18.29, "gamma": 67.4}}}, "values": {"mean_surface_energy_J_per_m2": null, "ionisation_energy_eV": null, "electron_affinity_eV": null}, "ground_state": {"method": "r²SCAN", "program": "dft", "energy_above_hull_meV_per_atom": 8, "magnetic_order": "ferromagnetic", "kind_of_order_is_decided_in_this_method": false}, "notes_on_the_results": {"notes": ["More than 3.5 Å below the face, neighbouring atoms move 0.5 Å against each other as the slab relaxes, so it may no longer be a piece of this crystal. So its figures are unreliable, and none is given as a value.", "The remaining notes are on the crystal's structure and ground state.", "The crystal's relaxation began in space group R-3 with 31 atoms in the primitive cell, and didn't keep that symmetry.", "In r²SCAN, a gap as narrow as this crystal's is often half the real one, or less."], "on_the_method": {"known_error": "None applies, since it gives no value."}}, "run_times": {"this_property": ["The learned potential PET-OMat, first guess at the structure, which DFT may not use (31 atoms): 10 s on 4 vCPUs (AMD EPYC).", "The learned potential PET-OMat, screening and relaxations of candidate slabs, 8 runs: from 11 s (at most 96 atoms) to 6.7 min (at most 200 atoms, 12 faces) on 16 vCPUs (AMD EPYC), summing to 21 min.", "r²SCAN single point, 25 runs (spin-polarised): from 51 s (31 atoms, 52 k-points) to 15 min (124 atoms, 12 k-points, cell with vacuum) on 16 vCPUs, summing to 2.6 h.", "r²SCAN single point, 5 runs (186 atoms, 12 k-points, spin-polarised, cell with vacuum): 14 to 31 min each on 32 vCPUs (Intel Xeon), summing to 1.8 h.", "r²SCAN relaxation in a fixed cell, 6 runs (124 atoms, 4 k-points, spin-polarised, cell with vacuum): from 11 min (12 steps) to 22 min (13 steps) on 16 vCPUs (AMD EPYC), summing to 96 min.", "r²SCAN relaxation in a fixed cell, 7 runs (spin-polarised, cell with vacuum): from 11 min (186 atoms, 4 k-points, 8 steps) to 18 min (186 atoms, 6 k-points, 8 steps) on 32 vCPUs, summing to 97 min.", "r²SCAN single point with band energies (186 atoms, 12 k-points, bands at 10 k-points, spin-polarised, cell with vacuum): 29 min on 32 vCPUs (Intel Xeon).", "r²SCAN single point with band energies, 7 runs (spin-polarised): from 28 s (31 atoms, 18 k-points, bands at 1 k-point) to 18 min (186 atoms, 4 k-points, bands at 10 k-points, cell with vacuum) on 16 vCPUs (AMD EPYC), summing to 83 min.", "HSE06 single point with band energies (31 atoms, 18 k-points, bands at 3 k-points, spin-polarised): 1.8 min on 32 vCPUs (AMD EPYC).", "Together these used 219 vCPU-hours.", "These runs were for 8 cuts of its faces together."]}}